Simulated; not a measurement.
{"formula": "Ba2TaMoN5", "space_group": "Cmc2_1", "property": "phonon spectrum", "method": {"name": "harmonic phonons by finite displacements in r²SCAN", "program": "The DFT code for the forces and phonopy 4.13 for the interpolation, with our own scripts for the force constants and sums", "known_error": "In our tests of r²SCAN on insulators without moments, the highest optical frequency at Γ, without any longitudinal shift, was typically 1.3% from the measured one (91 crystals) and the entropy at 298 K 1.2% (62), with nine in ten within about 6 and 4%, but one soft polar mode was 30% too low."}, "notes": ["The force constants are from frozen waves at 6 distinct wavevectors, on a superlattice that is at least 6 Å across.", "The LO–TO splitting is from Born charges and ε∞ found by perturbation theory with r²SCAN.", "The optical frequencies at Γ are without the shift of the longitudinal modes.", "The sums over the modes are given whether or not the crystal survives to each temperature, and leave out anharmonicity and thermal expansion.", "An instability between the calculated wavevectors could be missed, as could a weak one to a uniform strain.", "The Debye temperature is that of a Debye spectrum with the same mean frequency, and can lie far from the usual one, which rests on the sound waves.", "The dispersion's lines are in the reciprocal axes of the conventional cell, and run from Γ up to the wave that doubles the primitive cell. A point with * is interpolated, which is least sure for the lowest branches, and can make a real mode imaginary. At ζ = 0 the longitudinal modes have their shift for that direction. On a superlattice under 10 Å across, a low mode with * can be off by half or more, as one was in our test of HfVGe. Here the interpolation may well make the lowest modes too soft.", "Wavevectors q are in the reciprocal axes of the conventional cell. After ≡ comes the shortest equivalent one.", "The values leave out spin–orbit coupling.", "The remaining notes are on the crystal's structure and ground state.", "The gap in r²SCAN is typically 20 to 30% too narrow, by our tests."], "caution": "Some of these results are doubtful; see the notes after them.", "structure": {"cell": {"a": 3.35, "b": 15.751, "c": 11.41}, "sites": [["Ba", "4a", 0, 0.1168, 0], ["Ba", "4a", 0, 0.1358, 0.3551], ["Ta", "4a", 0, 0.2138, 0.6427], ["Mo", "4a", 0, 0.4417, 0.2312], ["N", "4a", 0, 0.0382, 0.6513], ["N", "4a", 0, 0.2932, 0.0395], ["N", "4a", 0, 0.3274, 0.2765], ["N", "4a", 0, 0.3282, 0.6722], ["N", "4a", 0, 0.4968, 0.3649]], "relaxed_in": "r²SCAN", "starting_structure": "a calculated one from the Alexandria database"}, "values": {"has_imaginary_modes": false, "highest_frequency_cm-1": 947, "optical_frequencies_at_gamma_cm-1": [44, 54, 65, 68, 77, 82, 82, 84, 90, 95, 100, 105, 110, 116, 118, 126, 134, 145, 152, 164, 184, 256, 260, 263, 272, 299, 313, 332, 332, 364, 366, 383, 404, 419, 436, 436, 437, 470, 492, 570, 590, 594, 605, 605, 616, 730, 730, 838, 845, 919, 940], "highest_longitudinal_frequency_at_gamma_cm-1": 947, "frequencies_at_zone_boundary_cm-1": {"q = (0, 0, 1/2)": [31, 31, 35, 35, 57, 57, 67, 67, 82, 82, 85, 85, 101, 101, 103, 103, 114, 114, 142, 142, 151, 151, 179, 179, 258, 258, 268, 268, 309, 309, 332, 332, 365, 365, 403, 403, 436, 436, 447, 447, 479, 479, 589, 589, 605, 605, 615, 615, 731, 731, 841, 841, 939, 939], "q = (1, 0, 0) ≡ (0, 1, 0)": [36, 43, 45, 48, 54, 63, 69, 70, 79, 81, 84, 85, 92, 94, 96, 106, 114, 124, 131, 134, 145, 155, 162, 186, 256, 258, 259, 262, 321, 328, 330, 333, 365, 366, 399, 400, 434, 435, 436, 436, 466, 502, 572, 575, 592, 605, 605, 610, 764, 768, 845, 878, 920, 943], "q = (1, 0, 1/2) ≡ (0, 1, 1/2)": [43, 43, 45, 45, 54, 54, 68, 68, 82, 82, 85, 85, 94, 94, 105, 105, 116, 116, 128, 128, 150, 150, 176, 176, 258, 258, 259, 259, 325, 325, 331, 331, 366, 366, 400, 400, 436, 436, 445, 445, 477, 477, 574, 574, 601, 601, 605, 605, 764, 764, 858, 858, 933, 933], "q = (1/2, 1/2, 0)": [54, 57, 72, 76, 82, 83, 99, 101, 118, 121, 126, 129, 142, 146, 156, 161, 161, 170, 183, 183, 202, 205, 210, 214, 237, 244, 278, 281, 333, 334, 348, 349, 374, 375, 412, 422, 434, 440, 460, 461, 520, 521, 538, 538, 591, 592, 658, 659, 754, 764, 823, 824, 918, 922], "q = (1/2, 1/2, 1/2)": [56, 56, 74, 74, 83, 83, 100, 100, 119, 119, 127, 127, 145, 145, 158, 158, 166, 166, 183, 183, 203, 203, 212, 212, 241, 241, 279, 279, 332, 332, 350, 350, 374, 374, 415, 415, 438, 438, 461, 461, 520, 520, 538, 538, 592, 592, 658, 658, 759, 759, 823, 823, 920, 920]}, "dispersion_cm-1": {"(ζ, 0, 0)": {"ζ = 0": [0, 0, 0, 44, 54, 65, 75, 77, 82, 84, 84, 89, 95, 100, 110, 116, 118, 126, 130, 134, 145, 152, 164, 184, 260, 263, 272, 281, 299, 313, 332, 340, 364, 374, 383, 404, 419, 436, 437, 470, 485, 492, 570, 590, 594, 605, 616, 730, 730, 761, 838, 845, 919, 940], "ζ = 1/2*": [55, 57, 72, 76, 83, 83, 99, 100, 118, 120, 127, 129, 142, 146, 156, 161, 161, 171, 183, 184, 202, 204, 211, 214, 238, 244, 279, 280, 334, 334, 348, 349, 374, 375, 412, 422, 437, 437, 460, 461, 520, 521, 538, 538, 591, 592, 658, 659, 754, 764, 823, 823, 918, 922], "ζ = 1": [36, 43, 45, 48, 54, 63, 69, 70, 79, 81, 84, 85, 92, 94, 96, 106, 114, 124, 131, 134, 145, 155, 162, 186, 256, 258, 259, 262, 321, 328, 330, 333, 365, 366, 399, 400, 434, 435, 436, 436, 466, 502, 572, 575, 592, 605, 605, 610, 764, 768, 845, 878, 920, 943]}, "(0, ζ, 0)": {"ζ = 0": [0, 0, 0, 44, 54, 65, 68, 77, 82, 82, 84, 95, 95, 100, 105, 112, 116, 119, 134, 142, 149, 152, 164, 187, 256, 260, 263, 272, 299, 321, 332, 332, 364, 366, 383, 419, 428, 436, 436, 439, 471, 492, 570, 590, 599, 605, 605, 619, 730, 772, 838, 879, 919, 947], "ζ = 1/2*": [26, 27, 41, 47, 52, 66, 68, 69, 76, 80, 83, 86, 96, 101, 109, 109, 112, 120, 132, 139, 144, 154, 163, 186, 256, 259, 260, 266, 311, 325, 330, 333, 365, 366, 390, 409, 431, 436, 436, 438, 468, 498, 571, 583, 595, 605, 605, 613, 748, 771, 841, 879, 919, 945], "ζ = 1": [36, 43, 45, 48, 54, 63, 69, 70, 79, 81, 84, 85, 92, 94, 96, 106, 114, 124, 131, 134, 145, 155, 162, 186, 256, 258, 259, 262, 321, 328, 330, 333, 365, 366, 399, 400, 434, 435, 436, 436, 466, 502, 572, 575, 592, 605, 605, 610, 764, 768, 845, 878, 920, 943]}, "(0, 0, ζ)": {"ζ = 0": [0, 0, 0, 44, 55, 65, 68, 77, 82, 82, 84, 89, 95, 100, 105, 110, 116, 118, 126, 145, 149, 156, 173, 184, 256, 260, 267, 272, 304, 313, 332, 332, 364, 366, 403, 404, 436, 436, 437, 451, 470, 496, 581, 594, 605, 605, 615, 616, 730, 732, 838, 845, 937, 940], "ζ = 1/4*": [16, 18, 29, 41, 48, 65, 68, 78, 81, 82, 82, 86, 96, 101, 104, 110, 112, 116, 133, 147, 147, 155, 175, 183, 257, 259, 267, 271, 306, 312, 332, 332, 365, 365, 403, 404, 436, 436, 441, 450, 471, 490, 584, 593, 605, 605, 615, 616, 730, 731, 839, 844, 937, 940], "ζ = 1/2": [31, 31, 35, 35, 57, 57, 67, 67, 82, 82, 85, 85, 101, 101, 103, 103, 114, 114, 142, 142, 151, 151, 179, 179, 258, 258, 268, 268, 309, 309, 332, 332, 365, 365, 403, 403, 436, 436, 447, 447, 479, 479, 589, 589, 605, 605, 615, 615, 731, 731, 841, 841, 939, 939]}}, "density_of_states": {"bin_width_cm-1": 50, "percent_of_modes": [2, 15, 15, 9, 5, 5, 6, 7, 6, 4, 4, 5, 1, 3, 1, 3, 3, 0, 4]}, "mean_frequency_cm-1": 337, "mean_frequency_by_element_cm-1": {"Ba": 105, "Ta": 154, "Mo": 271, "N": 480}, "debye_temperature_of_the_mean_frequency_K": 647, "widest_gap_cm-1": 50, "branch_groups": [{"branches": 24, "range_cm-1": [0, 222], "kinetic_energy_percent": {"Ba": 49, "Ta": 22, "Mo": 17, "N": 12}}, {"branches": 26, "range_cm-1": [237, 772], "kinetic_energy_percent": {"N": 90}}, {"branches": 2, "range_cm-1": [822, 879], "kinetic_energy_percent": {"N": 95}}, {"branches": 2, "range_cm-1": [916, 947], "kinetic_energy_percent": {"N": 92}}], "zero_point_energy_meV_per_atom": 62.7, "vibrational_free_energy_meV_per_atom": {"50 K": 62, "100 K": 59, "200 K": 46, "298 K": 25, "600 K": -76, "1000 K": -266}, "vibrational_entropy_J_per_K_mol_atoms": {"50 K": 2.9, "100 K": 8.1, "200 K": 17.1, "298 K": 24.2, "600 K": 39.2, "1000 K": 51.3}, "isochoric_heat_capacity_J_per_K_mol_atoms": {"50 K": 5.1, "100 K": 10.1, "200 K": 16.0, "298 K": 19.4, "600 K": 23.1, "1000 K": 24.2}, "isochoric_specific_heat_at_298_K_J_per_g_K": 0.28, "mean_on_site_force_constant_N_per_m": {"Ba": 107, "Ta": 435, "Mo": 679, "N": 230}, "rms_displacement_along_one_axis_at_298_K_Å": null, "rms_displacement_along_one_axis_at_0_K_Å": null, "rms_displacement_by_axis_at_298_K_Å": null}, "ground_state": {"method": "r²SCAN", "program": "dft", "energy_above_hull_meV_per_atom": 60, "magnetic_order": "none"}, "notes_on_the_results": {"notes": ["No mode is imaginary at the wavevectors that were calculated. Between them the interpolation dips to 8i cm⁻¹ in a few modes, which is probably its own error. Calculated directly at q = (1/8, 7/8, 0), where it gave 8i, the lowest mode is 41 cm⁻¹.", "The zone's boundary is listed only where a wave doubles the cell. The softest mode there has 44% of its kinetic energy on Ba, 36% on Ta and 11% on Mo, and moves the atoms mostly along a.", "The displacements are unsettled and may be far off, and the sums at 50 to 200 K are less sure than the rest, since they rest on the longest waves, which the interpolation makes too soft."]}, "run_times": {"this_property": ["r²SCAN single point (18 atoms, 80 k-points): 30 s on 4 vCPUs (Intel Xeon).", "r²SCAN single point, 172 runs: from 9 s (18 atoms, 80 k-points) to 7.4 min (144 atoms, 18 k-points) on 16 vCPUs, summing to 3.3 h.", "r²SCAN DFPT permittivity and Born charges with their ground state (18 atoms, 81 k-points, further k-points of its own for the field's response): 36 s on 16 vCPUs (Intel Xeon).", "phonopy, phonon spectrum and thermal properties from given force constants (18 atoms): 5 s on 4 vCPUs (AMD EPYC).", "phonopy, phonon density of states from given force constants (18 atoms): 3 s on 4 vCPUs (AMD EPYC).", "phonopy, phonon dispersion from given force constants (18 atoms): 2 s on 4 vCPUs (AMD EPYC).", "Together these used 53 vCPU-hours."]}}